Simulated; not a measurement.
{"series": "Wet etching by HF, with 3 further water molecules: Si–H, with OH or SiH₃ on the centre", "what_changes": "the number of SiH₃ groups on the centre", "about": "These values are gathered from the members' own records, and the series may have further members that aren't given here. A pair of members is compared in the methods that have both. The methods disagree on it if two put it in opposite orders, each by more than any stated margin, and it's otherwise too close to tell if one is within that margin. Signs are counted likewise. A percentage is null where the mean size is within the margin. Agreement between methods doesn't show that they're right.", "quantities": [{"quantity": "the free-energy barrier at 25 °C, in kJ/mol, as the largest rise from the separate reactants, their complex or an intermediate", "methods_and_checks": ["Each cluster is a free molecule, whose name gives the bond that breaks after a dash, or as atoms 1 and 2 of its SMILES, and one step's rate isn't a film's etch rate. The functionals' values are def2-TZVPD single points by PySCF 2.15.1, in SMD water unless another continuum is named, on B3LYP-D4's structures, which a learned potential proposed, and with B3LYP-D4's vibrations. Any CCSD(T) is Psi4 1.11's DLPNO, with MP2's correction to the basis limit and ωB97M-V's solvation. The separate reactants are the cluster alone, and the etchant with its waters, each at 1 mol/L but for water, which is pure. Every method's barrier is along the path whose top is the lowest found by ωB97M-V, though it may start from a minimum beside that path, and every method's highest free energy is on that same path, which needn't be the lowest by the other methods. These calculations missed their check against measurements. ωB97M-V's barriers are 13 kJ/mol (17%) off on average for molecules in water, and order 49 of 53 clearly different pairs rightly, but its differences are about as far off as the measured ones are large. Against films' etch rates it's 27 kJ/mol (30%) off for Si, Ge and their compounds, and 44 (54%) too low for metals' oxides. It orders only 24 of 35 clear pairs of films rightly, and wrongly makes nitride faster than silica in dilute HF, and Ge slower than Si in H₂O₂."], "members": [{"member": "Si(OH)₃–H", "note": "Associative.", "ωB97M-V": 72.1, "PBE0-D3(BJ)": 65.7, "r²SCAN-D4": 50.8, "LC-ωPBE-D3(BJ)": 75.8, "CCSD(T)": 77.0, "ωB97M-V in C-PCM": 77.9}, {"member": "Si(SiH₃)(OH)₂–H", "note": "Associative.", "ωB97M-V": 64.4, "PBE0-D3(BJ)": 55.8, "r²SCAN-D4": 46.7, "LC-ωPBE-D3(BJ)": 68.3, "CCSD(T)": 71.7, "ωB97M-V in C-PCM": 66.1}, {"member": "Si(SiH₃)₂(OH)–H", "note": "Associative.", "ωB97M-V": 65.5, "PBE0-D3(BJ)": 62.6, "r²SCAN-D4": 55.8, "LC-ωPBE-D3(BJ)": 68.5, "CCSD(T)": 76.3, "ωB97M-V in C-PCM": 70.5}, {"member": "Si(SiH₃)₃–H", "note": "Direct.", "ωB97M-V": 106.3, "PBE0-D3(BJ)": 106.4, "r²SCAN-D4": 97.0, "LC-ωPBE-D3(BJ)": 109.7, "CCSD(T)": 124.8, "ωB97M-V in C-PCM": 117.1}], "agreement": {"margin": 4.0, "all methods": {"on_each_member's_sign": {"agree": 4, "disagree": 0}, "on_each_pair's_order": {"agree": 4, "disagree": 1, "too_close_to_tell": 1}}, "PBE0-D3(BJ) against ωB97M-V": {"on_each_member's_sign": {"agree": 4, "disagree": 0}, "on_each_pair's_order": {"agree": 4, "disagree": 0, "too_close_to_tell": 2}, "mean_difference": -4.45, "mean_absolute_difference_as_percent_of_the_mean_size": 5.8, "mean_absolute_difference_in_changes_between_members_as_percent_of_their_mean_size": 22.4}, "r²SCAN-D4 against ωB97M-V": {"on_each_member's_sign": {"agree": 4, "disagree": 0}, "on_each_pair's_order": {"agree": 4, "disagree": 1, "too_close_to_tell": 1}, "mean_difference": -14.5, "mean_absolute_difference_as_percent_of_the_mean_size": 18.8, "mean_absolute_difference_in_changes_between_members_as_percent_of_their_mean_size": 33.3}, "LC-ωPBE-D3(BJ) against ωB97M-V": {"on_each_member's_sign": {"agree": 4, "disagree": 0}, "on_each_pair's_order": {"agree": 5, "disagree": 0, "too_close_to_tell": 1}, "mean_difference": 3.5, "mean_absolute_difference_as_percent_of_the_mean_size": 4.5, "mean_absolute_difference_in_changes_between_members_as_percent_of_their_mean_size": 2.3}, "CCSD(T) against ωB97M-V": {"on_each_member's_sign": {"agree": 4, "disagree": 0}, "on_each_pair's_order": {"agree": 4, "disagree": 0, "too_close_to_tell": 2}, "mean_difference": 10.4, "mean_absolute_difference_as_percent_of_the_mean_size": 13.5, "mean_absolute_difference_in_changes_between_members_as_percent_of_their_mean_size": 33.5}, "ωB97M-V in C-PCM against ωB97M-V": {"on_each_member's_sign": {"agree": 4, "disagree": 0}, "on_each_pair's_order": {"agree": 5, "disagree": 0, "too_close_to_tell": 1}, "mean_difference": 5.82, "mean_absolute_difference_as_percent_of_the_mean_size": 7.6, "mean_absolute_difference_in_changes_between_members_as_percent_of_their_mean_size": 21.2}}}, {"quantity": "the path's highest free energy above the separate reactants at 25 °C, in kJ/mol", "methods_and_checks": ["Each cluster is a free molecule, whose name gives the bond that breaks after a dash, or as atoms 1 and 2 of its SMILES, and one step's rate isn't a film's etch rate. The functionals' values are def2-TZVPD single points by PySCF 2.15.1, in SMD water unless another continuum is named, on B3LYP-D4's structures, which a learned potential proposed, and with B3LYP-D4's vibrations. Any CCSD(T) is Psi4 1.11's DLPNO, with MP2's correction to the basis limit and ωB97M-V's solvation. The separate reactants are the cluster alone, and the etchant with its waters, each at 1 mol/L but for water, which is pure. Every method's barrier is along the path whose top is the lowest found by ωB97M-V, though it may start from a minimum beside that path, and every method's highest free energy is on that same path, which needn't be the lowest by the other methods. These calculations missed their check against measurements. ωB97M-V's barriers are 13 kJ/mol (17%) off on average for molecules in water, and order 49 of 53 clearly different pairs rightly, but its differences are about as far off as the measured ones are large. Against films' etch rates it's 27 kJ/mol (30%) off for Si, Ge and their compounds, and 44 (54%) too low for metals' oxides. It orders only 24 of 35 clear pairs of films rightly, and wrongly makes nitride faster than silica in dilute HF, and Ge slower than Si in H₂O₂."], "members": [{"member": "Si(OH)₃–H", "ωB97M-V": 72.1, "PBE0-D3(BJ)": 65.7, "r²SCAN-D4": 50.8, "LC-ωPBE-D3(BJ)": 75.8, "CCSD(T)": 77.0, "ωB97M-V in C-PCM": 77.9}, {"member": "Si(SiH₃)(OH)₂–H", "ωB97M-V": 64.4, "PBE0-D3(BJ)": 55.8, "r²SCAN-D4": 46.7, "LC-ωPBE-D3(BJ)": 68.3, "CCSD(T)": 71.7, "ωB97M-V in C-PCM": 66.1}, {"member": "Si(SiH₃)₂(OH)–H", "ωB97M-V": 65.5, "PBE0-D3(BJ)": 62.6, "r²SCAN-D4": 55.8, "LC-ωPBE-D3(BJ)": 68.5, "CCSD(T)": 76.3, "ωB97M-V in C-PCM": 70.5}, {"member": "Si(SiH₃)₃–H", "ωB97M-V": 106.3, "PBE0-D3(BJ)": 106.4, "r²SCAN-D4": 97.0, "LC-ωPBE-D3(BJ)": 109.7, "CCSD(T)": 124.8, "ωB97M-V in C-PCM": 117.1}], "agreement": {"margin": 4.0, "all methods": {"on_each_member's_sign": {"agree": 4, "disagree": 0}, "on_each_pair's_order": {"agree": 4, "disagree": 1, "too_close_to_tell": 1}}, "PBE0-D3(BJ) against ωB97M-V": {"on_each_member's_sign": {"agree": 4, "disagree": 0}, "on_each_pair's_order": {"agree": 4, "disagree": 0, "too_close_to_tell": 2}, "mean_difference": -4.45, "mean_absolute_difference_as_percent_of_the_mean_size": 5.8, "mean_absolute_difference_in_changes_between_members_as_percent_of_their_mean_size": 22.4}, "r²SCAN-D4 against ωB97M-V": {"on_each_member's_sign": {"agree": 4, "disagree": 0}, "on_each_pair's_order": {"agree": 4, "disagree": 1, "too_close_to_tell": 1}, "mean_difference": -14.5, "mean_absolute_difference_as_percent_of_the_mean_size": 18.8, "mean_absolute_difference_in_changes_between_members_as_percent_of_their_mean_size": 33.3}, "LC-ωPBE-D3(BJ) against ωB97M-V": {"on_each_member's_sign": {"agree": 4, "disagree": 0}, "on_each_pair's_order": {"agree": 5, "disagree": 0, "too_close_to_tell": 1}, "mean_difference": 3.5, "mean_absolute_difference_as_percent_of_the_mean_size": 4.5, "mean_absolute_difference_in_changes_between_members_as_percent_of_their_mean_size": 2.3}, "CCSD(T) against ωB97M-V": {"on_each_member's_sign": {"agree": 4, "disagree": 0}, "on_each_pair's_order": {"agree": 4, "disagree": 0, "too_close_to_tell": 2}, "mean_difference": 10.4, "mean_absolute_difference_as_percent_of_the_mean_size": 13.5, "mean_absolute_difference_in_changes_between_members_as_percent_of_their_mean_size": 33.5}, "ωB97M-V in C-PCM against ωB97M-V": {"on_each_member's_sign": {"agree": 4, "disagree": 0}, "on_each_pair's_order": {"agree": 5, "disagree": 0, "too_close_to_tell": 1}, "mean_difference": 5.82, "mean_absolute_difference_as_percent_of_the_mean_size": 7.6, "mean_absolute_difference_in_changes_between_members_as_percent_of_their_mean_size": 21.2}}}, {"quantity": "the free energy of the whole reaction with the neutral reagent, between separate molecules with no explicit water at 25 °C, in kJ/mol", "methods_and_checks": ["Each cluster is a free molecule, whose name gives the bond that breaks after a dash, or as atoms 1 and 2 of its SMILES, and one step's rate isn't a film's etch rate. The functionals' values are def2-TZVPD single points by PySCF 2.15.1, in SMD water unless another continuum is named, on B3LYP-D4's structures, which a learned potential proposed, and with B3LYP-D4's vibrations. Any CCSD(T) is Psi4 1.11's DLPNO, with MP2's correction to the basis limit and ωB97M-V's solvation. The separate reactants are the cluster alone, and the etchant with its waters, each at 1 mol/L but for water, which is pure.", "Against eight measured equilibria, ωB97M-V's net reactions are 28 kJ/mol (109%) too favourable for the four in which HF replaces a borate's OH, and 6 (47%) off on average for the rest.", "Against the NBS tables (Wagman et al., J. Phys. Chem. Ref. Data 11, Suppl. 2, 1982), ωB97M-V in SMD hydrates a lone HF 14 kJ/mol (43%) too weakly, and a water 4 kJ/mol (16%) too strongly, which by itself makes the side with HF too high."], "members": [{"member": "Si(OH)₃–H", "ωB97M-V": -122.5, "PBE0-D3(BJ)": -114.7, "r²SCAN-D4": -131.7, "LC-ωPBE-D3(BJ)": -117.7, "CCSD(T)": -122.8, "ωB97M-V in C-PCM": -127.5}, {"member": "Si(SiH₃)(OH)₂–H", "ωB97M-V": -126.9, "PBE0-D3(BJ)": -117.9, "r²SCAN-D4": -134.8, "LC-ωPBE-D3(BJ)": -121.4, "CCSD(T)": -125.4, "ωB97M-V in C-PCM": -131.7}, {"member": "Si(SiH₃)₂(OH)–H", "ωB97M-V": -107.1, "PBE0-D3(BJ)": -96.2, "r²SCAN-D4": -111.8, "LC-ωPBE-D3(BJ)": -101.3, "CCSD(T)": -104.6, "ωB97M-V in C-PCM": -111.8}, {"member": "Si(SiH₃)₃–H", "ωB97M-V": -65.8, "PBE0-D3(BJ)": -56.1, "r²SCAN-D4": -70.6, "LC-ωPBE-D3(BJ)": -60.0, "CCSD(T)": -62.2, "ωB97M-V in C-PCM": -70.2}], "agreement": {"margin": 4.0, "all methods": {"on_each_member's_sign": {"agree": 4, "disagree": 0}, "on_each_pair's_order": {"agree": 5, "disagree": 0, "too_close_to_tell": 1}}, "PBE0-D3(BJ) against ωB97M-V": {"on_each_member's_sign": {"agree": 4, "disagree": 0}, "on_each_pair's_order": {"agree": 5, "disagree": 0, "too_close_to_tell": 1}, "mean_difference": 9.35, "mean_absolute_difference_as_percent_of_the_mean_size": 8.9, "mean_absolute_difference_in_changes_between_members_as_percent_of_their_mean_size": 5.0}, "r²SCAN-D4 against ωB97M-V": {"on_each_member's_sign": {"agree": 4, "disagree": 0}, "on_each_pair's_order": {"agree": 5, "disagree": 0, "too_close_to_tell": 1}, "mean_difference": -6.65, "mean_absolute_difference_as_percent_of_the_mean_size": 6.3, "mean_absolute_difference_in_changes_between_members_as_percent_of_their_mean_size": 8.4}, "LC-ωPBE-D3(BJ) against ωB97M-V": {"on_each_member's_sign": {"agree": 4, "disagree": 0}, "on_each_pair's_order": {"agree": 5, "disagree": 0, "too_close_to_tell": 1}, "mean_difference": 5.47, "mean_absolute_difference_as_percent_of_the_mean_size": 5.2, "mean_absolute_difference_in_changes_between_members_as_percent_of_their_mean_size": 1.7}, "CCSD(T) against ωB97M-V": {"on_each_member's_sign": {"agree": 4, "disagree": 0}, "on_each_pair's_order": {"agree": 5, "disagree": 0, "too_close_to_tell": 1}, "mean_difference": 1.82, "mean_absolute_difference_as_percent_of_the_mean_size": 1.9, "mean_absolute_difference_in_changes_between_members_as_percent_of_their_mean_size": 6.4}, "ωB97M-V in C-PCM against ωB97M-V": {"on_each_member's_sign": {"agree": 4, "disagree": 0}, "on_each_pair's_order": {"agree": 6, "disagree": 0}, "mean_difference": -4.72, "mean_absolute_difference_as_percent_of_the_mean_size": 4.5, "mean_absolute_difference_in_changes_between_members_as_percent_of_their_mean_size": 1.0}}}]}